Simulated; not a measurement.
{"formula": "Ba2ZnIrO6", "space_group": "Fm-3m", "property": "lattice thermal conductivity", "of": {"temperature_K": 600}, "method": {"name": "the phonons' Boltzmann equation with three-phonon, four-phonon and isotope scattering but none by spins, and wave-like tunnelling between branches, on forces from r²SCAN", "program": "The DFT code, phono3py 4.13 and FourPhonon 1.3, with our own scripts for the force constants", "known_error": "In our test of r²SCAN near 300 K on 7 crystals with such strongly damped phonons, it was typically a factor of 1.4 from the measured value, and mostly too low. None of those was a metal or a magnet, or held hydrogen."}, "notes": ["The crystal is taken as perfectly ordered, and any mixing of its elements on one kind of site, as in a solid solution, would usually lower the conductivity, and greatly if their masses differ widely.", "The conductivity is a mean over directions, for the perfect lattice as it is at 0 K, whether or not that survives to this temperature.", "The force constants were fitted to the forces in 26 randomly displaced supercells, with Born charges found by perturbation theory with PBEsol+U, on the crystal as relaxed in that, with a U of 2.5 eV on Ir.", "The strongest bonds set the cubic forces' share, which says little of a loosely held atom.", "The carriers' medians are weighted by the heat that each mode carries, and that of the free path needn't be the product of the other two. These medians follow whichever modes still carry the heat, so more scattering can raise them.", "Branches are counted from the lowest at each wavevector.", "The phonons' mesh has 729 wavevectors, and a listed mode's share of the heat is that of all its equivalent wavevectors together. The modes nearest Γ also stand for the longer waves that the mesh misses, so their shares, and those of the lowest frequencies, depend on the mesh. The four-phonon rates are sampled at random, so the lifetime and share of a mode that is scattered mostly that way can be far off.", "Tunnelling between branches is in the conductivity, and is left out of the shares of the heat and of the medians.", "The heat capacity and the diffusivity too are the vibrations' alone.", "Wavevectors q are in the reciprocal axes of the conventional cell.", "The values leave out spin–orbit coupling.", "The remaining notes are on the crystal's structure and ground state.", "The magnetic orders were compared without spin–orbit coupling, which is strong on Ir, and can change which is lowest.", "r²SCAN can choose the wrong magnetic order, or give one to a crystal that really has none."], "caution": "Some of these results are doubtful; see the notes after them.", "structure": {"cell": {"a": 8.096}, "sites": [["Ba", "8c", 0.25, 0.25, 0.25], ["Zn", "4a", 0, 0, 0], ["Ir", "4b", 0.5, 0.5, 0.5], ["O", "24e", 0.2602, 0, 0]], "relaxed_in": "r²SCAN", "starting_structure": "a calculated one from the Alexandria database"}, "values": {"conductivity_W_per_m_K": 2.2, "isotopically_pure_conductivity_W_per_m_K": 2.2, "conductivity_in_100_nm_grains_W_per_m_K": 1.9, "frequency_below_which_heat_is_carried_in_100_nm_grains_cm-1": {"50%": 77, "90%": 213}, "percent_of_heat_by_the_lowest_three_branches_in_100_nm_grains": 66, "lattice_thermal_diffusivity_mm2_per_s": 0.74, "isochoric_heat_capacity_MJ_per_m3_K": 2.96, "heat_carriers": {"median_free_path_nm": 8.3, "median_speed_km_per_s": 2.6, "median_lifetime_ps": 3.2, "percent_of_heat_capacity_that_carries_half_the_heat": 1.1}, "frequency_below_which_heat_is_carried_cm-1": {"50%": 75, "90%": 200}, "percent_of_heat_by_frequency_cm-1": {"0 to 50": 34, "50 to 100": 37, "100 to 150": 12, "150 to 200": 7, "200 to 250": 2, "250 to 300": 1, "300 to 350": 1, "350 to 400": 2, "over 400": 4}, "percent_of_heat_by_branch": {"1": 17, "2": 25, "3": 29, "4": 2, "5": 2, "6": 1, "7 to 30": 24}, "modes_that_carry_the_most_heat": [{"branch": 3, "at": "q = (1/9, 1/9, 1/9)", "equivalent_wavevectors": 8, "frequency_cm-1": 44, "speed_km_per_s": 5.4, "lifetime_ps": 11, "percent_of_heat": 11.4}, {"branch": 3, "at": "q = (1/3, 1/9, 1/9)", "equivalent_wavevectors": 24, "frequency_cm-1": 77, "speed_km_per_s": 4.6, "lifetime_ps": 3.2, "percent_of_heat": 5.0}, {"branch": 1, "at": "q = (2/9, 0, 0)", "equivalent_wavevectors": 6, "frequency_cm-1": 29, "speed_km_per_s": 3.1, "lifetime_ps": 16, "percent_of_heat": 3.7}, {"branch": 2, "at": "q = (2/9, 0, 0)", "equivalent_wavevectors": 6, "frequency_cm-1": 29, "speed_km_per_s": 3.1, "lifetime_ps": 16, "percent_of_heat": 3.7}, {"branch": 3, "at": "q = (2/9, 2/9, 0)", "equivalent_wavevectors": 12, "frequency_cm-1": 68, "speed_km_per_s": 4.8, "lifetime_ps": 3.4, "percent_of_heat": 3.2}, {"branch": 2, "at": "q = (2/9, 2/9, 0)", "equivalent_wavevectors": 12, "frequency_cm-1": 41, "speed_km_per_s": 3.0, "lifetime_ps": 8.8, "percent_of_heat": 3.1}, {"branch": 2, "at": "q = (1/3, 1/9, 1/9)", "equivalent_wavevectors": 24, "frequency_cm-1": 45, "speed_km_per_s": 2.8, "lifetime_ps": 5.1, "percent_of_heat": 2.9}, {"branch": 3, "at": "q = (2/9, 2/9, 2/9)", "equivalent_wavevectors": 8, "frequency_cm-1": 84, "speed_km_per_s": 4.6, "lifetime_ps": 4.9, "percent_of_heat": 2.4}], "heat_capacity_weighted_anharmonic_linewidth_percent_of_frequency": 5.8, "that_linewidth_without_four_phonon_scattering_percent": 3.7, "cubic_forces_at_classical_thermal_displacements_percent_of_harmonic": 26, "four_phonon_percent_of_heat_carrying_phonons_scattering": 19, "tunnelling_percent_of_conductivity": 18}, "ground_state": {"method": "r²SCAN", "program": "dft", "energy_above_hull_meV_per_atom": 0, "magnetic_order": "antiferromagnetic"}, "notes_on_the_results": {"notes": ["The forces are those of the antiferromagnetic state that was calculated, at 0 K. Its spins then have less symmetry than the crystal, so the fit averages the force constants over their domains, and misses the harmonic forces by 1.6%. Heat that the spins carry is left out, and so is their scattering of phonons. That scattering would lower the lattice's part, above all where the spins are disordered. In our test at 300 K, MnF₂, MnO and MnTe, and NiO and Fe₂O₃ with a U, came out at 0.7 to 1.4 times their measured conductivities, but Cr₂O₃ at 3.4 times.", "The conductivity would be 27% higher without four-phonon scattering, and unchanged in the relaxation-time approximation.", "Our own correction for the longest sound waves, which phono3py's mesh samples poorly, gives 10% of the conductivity.", "The grains' walls are taken to scatter every phonon. The conductivity in grains includes 0.40 W/(m K) of tunnelling, which was calculated again with the walls' scattering added to the modes' widths.", "Tunnelling isn't calculated again for the mean values without four-phonon scattering and with one isotope of each element, but is held at 0.40 W/(m K).", "By the fitted force constants, the lowest optical mode at Γ is 121 cm⁻¹, with 100% of its kinetic energy on Ba; and the lowest mode of the waves that double the cell, at L, is 76 cm⁻¹, moving the atoms mostly across the wavevector, with 48% of its kinetic energy on Ba, 37% on Ir and 15% on O. A mode can be low because its atoms are heavy, so these shares needn't show which atom is held most loosely.", "At 600 K its phonons are strongly damped. Heat then also shifts their frequencies, which is left out, and can change the value by a third or more.", "A separate calculation of its harmonic spectrum, by frozen waves, found no imaginary mode at its own wavevectors.", "The remaining notes are on the crystal's structure and ground state.", "Without a U, the gap in r²SCAN of a compound with moments on an open d shell can be several times too narrow."]}, "run_times": {"this_property": ["Drawing of randomly displaced supercells: 1 s on 4 vCPUs (AMD EPYC).", "r²SCAN single point, 30 runs (spin-polarised): from 19 s (60 atoms, 2×2×2 k-mesh) to 87 s (100 atoms, 12 k-points) on 16 vCPUs, summing to 21 min.", "PBEsol+U single point, 14 runs (20 atoms, spin-polarised): from 9 s (36 k-points, light settings) to 50 s (256 k-points) on 4 vCPUs (AMD EPYC), summing to 3.8 min.", "PBEsol+U search for the lowest filling of the orbitals, 2 runs (20 atoms, spin-polarised, light settings): 5 s (18 k-points) and 7 s (8 k-points) on 4 vCPUs (AMD EPYC).", "PBEsol+U relaxation (20 atoms, 64 k-points, spin-polarised, 4 steps): 11 s on 16 vCPUs (AMD EPYC).", "PBEsol+U single point with band energies, 2 runs (20 atoms, 150 k-points, spin-polarised): 12 s (bands at 19 k-points) and 22 s (bands at 80 k-points) on 16 vCPUs (AMD EPYC).", "PBEsol+U single point with band energies (20 atoms, 150 k-points, bands at 11 k-points, spin-polarised): 25 s on 4 vCPUs (AMD EPYC).", "PBEsol+U DFPT permittivity and Born charges with their ground state (20 atoms, 150 k-points, 600-point k-mesh for the field's response in a reduced basis, spin-polarised): 5.3 min on 16 vCPUs (AMD EPYC).", "phono3py and FourPhonon, phonon Boltzmann transport with three-phonon scattering and randomly sampled four-phonon processes, after a fit of force constants to given forces (10 atoms, 729 three-phonon q-points): 41 s on 16 vCPUs (Intel Xeon).", "Together these used 7.8 vCPU-hours."]}}